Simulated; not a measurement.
{"formula": "NbBr3", "space_group": "P-1", "property": "Bader charges", "method": {"name": "r²SCAN+rVV10, with Bader's analysis of the density", "program": "our DFT code", "known_error": "In our tests on over 100 crystals, our DFT code's and VASP's mean charges of an element differed by 0.01 e in the median, and by about 0.3 e at most, in perchlorates, where our DFT code's match a calculation with all the electrons."}, "notes": ["Sites are numbered by element in the order of the structure's list, and are given only where an element's atoms differ by 0.05 e or more.", "A Bader charge is not an oxidation state: in a salt it's usually smaller, and in an alloy it also counts how the atoms share the space.", "Our own script averages the atoms' charges, and gives any maximum of the density on a bond between two like atoms of a non-metal or metalloid to those atoms."], "caution": "The crystal's structure or ground state is in some doubt; see the notes after the results.", "values": {"mean_charges_e": {"Nb": 1.57, "Br": -0.52}, "charges_of_unlike_sites_e": {"Br1": -0.47, "Br2": -0.55, "Br3": -0.55}, "mean_basin_volumes_Å3": {"Nb": 14.2, "Br": 31.6}}, "structure": {"cell": {"a": 6.131, "b": 6.136, "c": 7.188, "alpha": 69.07, "beta": 66.68, "gamma": 64.1}, "sites": [["Nb", "2i", 0.1285, 0.1284, 0.0003], ["Br", "2i", 0.0742, 0.75, 0.2872], ["Br", "2i", 0.2411, 0.5624, 0.7796], ["Br", "2i", 0.4276, 0.1007, 0.2228]], "relaxed_in": "r²SCAN+rVV10", "starting_structure": "a calculated one from the Alexandria database"}, "ground_state": {"method": "r²SCAN+rVV10", "program": "our DFT code", "energy_above_hull_meV_per_atom": 53, "magnetic_order": "none"}, "notes_on_the_results": {"notes": ["The remaining notes are on the crystal's structure and ground state.", "In r²SCAN+rVV10, a gap as narrow as this crystal's is often half the real one, or less."]}, "run_times": {"this_property": ["Our DFT code, r²SCAN+rVV10 single point with Bader charges (8 atoms, 180 k-points): 13 s on 16 vCPUs (Intel Xeon)."]}}